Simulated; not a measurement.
{"formula": "NaGe2N3", "space_group": "Cmc2_1", "property": "Seebeck coefficient against doping and temperature", "of": {"carriers": "electrons"}, "method": {"name": "Boltzmann equation at a constant relaxation time, on HSE06's bands with spin–orbit coupling, as our own script fitted them to its levels and r²SCAN's", "program": "The DFT code and BoltzTraP2 26.3.1", "known_error": "In our only tests with gaps over 1 eV in r²SCAN, on three oxides and TiCoSb, whose gaps reach 2.2 eV, it fell short of all 14 measured coefficients, typically by a third."}, "notes": ["BoltzTraP2 interpolated the bands from 291 k-points that symmetry leaves distinct, and misses further points near the edges by about 2 meV.", "Each mass is that of one parabolic band with as many electrons and the same conductivity or Seebeck coefficient.", "The values without an axis are for grains of all orientations side by side.", "While one sign of carrier conducts, the coefficient depends on how the relaxation time changes with energy, and not on its length. The second set of values has scattering in proportion to the density of states, which in doped crystals missed measurements by more, nearly always falling short, and sometimes had the wrong sign.", "The highest power factor is sought among the dopings of 10¹⁷ to 10²¹ per cm³ that give the coefficient the carriers' own sign, and leave the Fermi level within 0.5 eV of the gap.", "Doping only moves the Fermi level in the static crystal's bands, which is crude at 10²¹ per cm³. Phonon drag and polarons are left out, and whether the crystal can be so doped or so heated isn't calculated.", "The remaining notes are on the crystal's structure and ground state.", "The gap in r²SCAN is typically 20 to 30% too narrow, by our tests."], "caution": "Some of these results are doubtful; see the notes after them.", "values": {"net_doping_per_cm3": [1e+18, 1e+19, 1e+20, 1e+21], "seebeck_coefficient_microvolt_per_K": {"300 K": [-333, -151, -41, null], "600 K": [-422, -230, -79, null], "900 K": [-476, -281, -113, null]}, "seebeck_coefficient_with_scattering_by_density_of_states_microvolt_per_K": {"300 K": [-283, -113, -22, null], "600 K": [-373, -184, -47, null], "900 K": [-424, -231, -71, null]}, "seebeck_coefficient_by_axis_microvolt_per_K": {"a": {"300 K": [-333, -151, -41, null], "600 K": [-422, -230, -79, null], "900 K": [-476, -281, -113, null]}, "b": {"300 K": [-333, -151, -41, null], "600 K": [-422, -230, -80, null], "900 K": [-476, -282, -113, null]}, "c": {"300 K": [-333, -152, -41, null], "600 K": [-422, -230, -79, null], "900 K": [-476, -281, -113, null]}}, "conductivity_over_relaxation_time_1e18_per_ohm_m_s": {"300 K": [0.097, 0.96, 8.6, null], "600 K": [0.094, 0.93, 8.5, null], "900 K": [0.09, 0.9, 8.3, null]}, "conductivity_over_relaxation_time_by_axis_1e18_per_ohm_m_s": {"a": {"300 K": [0.089, 0.88, 8.0, null], "600 K": [0.086, 0.85, 7.8, null], "900 K": [0.083, 0.82, 7.7, null]}, "b": {"300 K": [0.094, 0.92, 8.4, null], "600 K": [0.091, 0.9, 8.2, null], "900 K": [0.087, 0.87, 8.1, null]}, "c": {"300 K": [0.11, 1.1, 9.6, null], "600 K": [0.1, 1.0, 9.5, null], "900 K": [0.1, 0.99, 9.2, null]}}, "fermi_level_above_the_conduction_band_bottom_eV": {"300 K": [-0.03, 0.05, 0.26, null], "600 K": [-0.12, 0.01, 0.25, null], "900 K": [-0.23, -0.04, 0.23, null]}, "conductivity_mass_in_electron_masses": {"300 K": [0.29, 0.29, 0.33, null], "600 K": [0.3, 0.3, 0.33, null], "900 K": [0.31, 0.31, 0.34, null]}, "seebeck_mass_in_electron_masses": {"300 K": [0.28, 0.29, 0.29, null], "600 K": [0.29, 0.29, 0.3, null], "900 K": [0.29, 0.29, 0.3, null]}, "highest_power_factor_over_relaxation_time_1e10_W_per_m_K2_s": {"300 K": 2.2, "600 K": 6.0, "900 K": 11}, "doping_at_that_power_factor_per_cm3": {"300 K": 1e+19, "600 K": 4e+19, "900 K": 7e+19}, "seebeck_coefficient_at_that_power_factor_microvolt_per_K": {"300 K": -131, "600 K": -135, "900 K": -134}, "gap_of_these_bands_eV": 4.0}, "structure": {"cell": {"a": 9.873, "b": 5.778, "c": 5.124}, "sites": [["Na", "4a", 0, 0.1623, 0], ["Ge", "8b", 0.1681, 0.3434, 0.4676], ["N", "4a", 0, 0.243, 0.5371], ["N", "8b", 0.2091, 0.3679, 0.1125]], "relaxed_in": "r²SCAN", "starting_structure": "a calculated one from the Materials Project"}, "ground_state": {"method": "r²SCAN", "program": "dft", "energy_above_hull_meV_per_atom": 0, "magnetic_order": "none"}, "notes_on_the_results": {"notes": ["The bands are r²SCAN's, corrected by a fit to HSE06's own levels at 42 k-points. Near the edges the fit misses a point that is left out of it by about 5 meV, on average.", "The bands have a gap of 4.00 eV, against a gap of 3.07 eV in r²SCAN with spin–orbit coupling.", "Within 0.3 eV of their bottom, the conduction bands have minima at Γ (one valley).", "A null Seebeck coefficient at one doping is where the Fermi level would lie over 0.5 eV beyond the gap, which wasn't calculated."]}, "run_times": {"this_property": ["r²SCAN+SOC single point with band energies, 6 runs (12 atoms, 72 k-points): from 9 s (bands at 12 k-points) to 26 s (bands at 102 k-points) on 16 vCPUs (AMD EPYC), summing to 99 s.", "Gaussian-process model of a hybrid's correction to the bands, 3 runs: 2 to 3 s each on 4 vCPUs (Intel Xeon), summing to 8 s.", "HSE06+SOC single point with band energies, 2 runs (12 atoms, 36 k-points, light settings): 63 s (bands at 12 k-points) and 75 s (bands at 18 k-points) on 16 vCPUs (AMD EPYC).", "BoltzTraP2, band interpolation and Boltzmann transport (12 atoms, 16 bands, 291 irreducible k-points): 7 s on 4 vCPUs (Intel Xeon).", "BoltzTraP2, band interpolation and search for valleys (12 atoms, 16 bands, 291 irreducible k-points): 3 s on 4 vCPUs (Intel Xeon).", "Together these used 64 vCPU-minutes."]}}